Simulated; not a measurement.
{"formula": "Ni12Ga3As", "space_group": "P4/mmm", "property": "orbital make-up of the electronic states", "method": {"name": "r²SCAN, with Löwdin's projections of the states", "program": "our DFT code", "known_error": "In our tests on 61 crystals, our DFT code and VASP agreed within 0.05 eV on a centre and 1 point on a share nine times in ten, but another choice of orbitals often changes a share by 10 to 60% of itself, and typically moves a centre by 0.1 eV, or by 0.3 for an early metal's d and 0.7 for a metal's p."}, "notes": ["Our DFT code projects the states on free atoms' orbitals, made orthogonal by Löwdin's method, and our own script averages over energy, so counts and shares are approximate.", "A shell's centre is the mean energy of the middle 80% of its filled states, over all its element's atoms, and its marks are the means around their 10% and 90% points. Its count includes its share of the bonds, so a formally empty shell has one too.", "Energies are from the Fermi level, and states are counted down to −12 eV, or −17 for Ga 4s, Ga 4p, As 4s and As 4p. A shell may have gaps between its marks, so its centre is a mean and needn't be a level. Weight in a distant band can pull a mark far out, and the centre too.", "Densities of states are of both spins, and are converged to about 5%, except beside narrow peaks and in dips. Those at the Fermi level are averaged over about 0.1 eV, so beside a steep edge they take in its tail.", "The rest of the states lies in shells that aren't named, such as most elements' outer s, or in no orbital, as between the atoms. Most metals' empty p shells aren't projected on, so their neighbours' counts and shares take in part of that weight."], "caution": "The crystal's structure or ground state is in some doubt; see the notes after the results.", "structure": {"cell": {"a": 3.535, "c": 14.202}, "sites": [["Ni", "1a", 0, 0, 0], ["Ni", "1b", 0, 0, 0.5], ["Ni", "2g", 0, 0, 0.2507], ["Ni", "4i", 0, 0.5, 0.1247], ["Ni", "4i", 0, 0.5, 0.3751], ["Ga", "1c", 0.5, 0.5, 0], ["Ga", "2h", 0.5, 0.5, 0.2481], ["As", "1d", 0.5, 0.5, 0.5]], "relaxed_in": "r²SCAN", "starting_structure": "a calculated one from the Alexandria database"}, "values": {"filled_shells": {"Ni 3d": {"electrons_per_atom": 8.8, "centre_eV": -2.03, "lower_mark_eV": -3.9, "upper_mark_eV": -0.7}, "Ga 4s": {"electrons_per_atom": 1.3, "centre_eV": -7.45, "lower_mark_eV": -9.9, "upper_mark_eV": -2.1}, "Ga 4p": {"electrons_per_atom": 2.5, "centre_eV": -4.39, "lower_mark_eV": -7.6, "upper_mark_eV": -1.9}, "As 4s": {"electrons_per_atom": 1.7, "centre_eV": -12.58, "lower_mark_eV": -14.1, "upper_mark_eV": -4.6}, "As 4p": {"electrons_per_atom": 3.7, "centre_eV": -5.79, "lower_mark_eV": -7.8, "upper_mark_eV": -2.7}}, "states_at_the_fermi_level_per_eV_per_atom": 0.48, "mean_states_per_eV_per_atom_in_ranges_from_the_fermi_level": {"−1.5 to 0 eV": 1.91, "−0.3 to 0 eV": 0.52, "0 to 0.3 eV": 0.55, "0 to 1.5 eV": 0.46}, "shares_at_the_fermi_level_percent": {"Ni 3d": 88, "Ga 4p": 3, "Ga 4s": 3, "As 4p": 1, "the rest": 4}, "states_at_the_fermi_level_per_eV_per_atom_of_its_element": {"Ni 3d": 0.57, "Ga 4s": 0.071, "Ga 4p": 0.088, "As 4s": 0.009, "As 4p": 0.11}}, "ground_state": {"method": "r²SCAN", "program": "our DFT code", "energy_above_hull_meV_per_atom": 10, "magnetic_order": "antiferromagnetic", "kind_of_order_is_decided_in_this_method": false}, "notes_on_the_results": {"notes": ["Within 1.5 eV of the Fermi level the density of states, per eV and atom and averaged over about 0.1 eV, is highest (3.02) at −1.25 eV. It stays above half of that from −1.73 to −0.63 eV, which reaches beyond those 1.5 eV. Within 1.5 eV of the Fermi level it is lowest (0.32) at +1.45 eV.", "The remaining notes are on the crystal's structure and ground state.", "The magnetic order is undecided, since the lowest states are too close to rank with confidence. DFT often gives a metal weak moments that the real one lacks, so this one's may not be real."]}, "run_times": {"this_property": ["Our DFT code, r²SCAN single point with density of states (32 atoms, 300 k-points, 1,083-point k-mesh for the density of states, spin-polarised): 3.1 min on 16 vCPUs (AMD EPYC)."]}}